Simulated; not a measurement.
{"formula": "HgSe", "space_group": "F-43m", "property": "relaxed structure and ground state", "method": {"name": "r²SCAN+rVV10", "program": "dft", "spin_orbit_shift_from": {"band gap": "r²SCAN+rVV10+SOC", "formation energy": "r²SCAN+rVV10+SOC"}, "in_general": "The crystal is relaxed with density functional theory in a plane-wave PAW code, using r²SCAN+rVV10, with spin. That is r²SCAN, a meta-GGA functional, with the nonlocal rVV10 term for dispersion forces. DFT starts from a learned potential's guess (PET-MAD or PET-OMat) where that lies near the starting structure, and from the starting structure too where the guess goes far. A few collinear magnetic orders are tried wherever a moment survives, and the relaxation keeps the starting symmetry unless such an order lowers it. All this is at 0 K, for perfectly ordered crystals, without zero-point energy, spin–orbit coupling or a Hubbard U."}, "values": {"volume_Å3_per_atom": 29.0, "density_g_per_cm3": 8.0, "formation_energy_eV_per_atom": -0.229, "cohesive_energy_eV_per_atom": 1.95, "band_gap_eV": 0.0, "formation_energy_with_spin_orbit_eV_per_atom": -0.243, "band_gap_with_spin_orbit_eV": 0.0, "magnetic_order": "none"}, "structure": {"cell": {"a": 6.144}, "sites": [["Hg", "4a", 0, 0, 0], ["Se", "4c", 0.25, 0.25, 0.25]], "relaxed_in": "r²SCAN+rVV10", "starting_structure": "a measured one from the Crystallography Open Database", "before_relaxation": {"space_group": "F-43m", "cell": {"a": 6.072}, "sites": [["Hg", "4a", 0, 0, 0], ["Se", "4c", 0.25, 0.25, 0.25]]}}, "measured": ["Measured at an unlisted temperature: a = 6.084 Å (Earley, American Mineralogist 35, 337, 1950; COD 9000047). The relaxed volume is 3.0% larger.", "The calculation began from the structure of COD 1538962 (Inorganic Materials (USSR) 25, 198, 1989)."], "notes_on_the_results": {"notes": ["Relaxed HgSe: space group F-43m, 2 atoms in the primitive cell, 29.00 Å³ per atom, 8.00 g/cm³", "Neighbours: Hg has 4 Se at 2.66 Å [HgSe₄ tetrahedron]. Se has 4 Hg at 2.66 Å.", "Formation energy: −0.229 eV per atom, from solid Hg (space group R-3m) and trigonal Se (space group P3_121).", "Magnetism: no moments. No lower state came from starting with parallel spins.", "Band gap (r²SCAN+rVV10): none, or under 0.05 eV, as the valence and conduction bands touch or nearly do. The density of states at the Fermi level, averaged over about 0.1 eV, is under 0.02 per eV per atom.", "Band gap in r²SCAN+rVV10, with spin–orbit coupling: none, as the valence and conduction bands touch. Without it there is none, as they touch. The coupling lowers the density of states at the Fermi level by 0.01 per eV per atom, to 0.00.", "In r²SCAN+rVV10 the coupling lowers the formation energy by 0.014 eV per atom, to −0.243."]}, "run_times": {"this_calculation": ["r²SCAN+rVV10 single point, 4 runs (2 atoms): from 3 s (1,024 k-points, light settings) to 25 s (1,024 k-points, spin-polarised, light settings) on 4 vCPUs (Intel Xeon), summing to 42 s.", "r²SCAN+rVV10 relaxation, 2 runs (2 atoms): 41 s (12×12×12 k-mesh, 5 steps) and 43 s (15×15×15 k-mesh, 3 steps) on 4 vCPUs (Intel Xeon).", "r²SCAN+rVV10 single point with band energies, 3 runs (2 atoms, 9×9×9 k-mesh): from 4 s (bands at 2 k-points) to 13 s (bands at 413 k-points) on 4 vCPUs (Intel Xeon), summing to 23 s.", "r²SCAN+rVV10 single point with density of states (2 atoms, 13×13×13 k-mesh): 7 s on 4 vCPUs (Intel Xeon).", "r²SCAN+rVV10+SOC single point with density of states (2 atoms, 13×13×13 k-mesh): 29 s on 4 vCPUs (Intel Xeon).", "r²SCAN+rVV10+SOC single point with band energies (2 atoms, 13×13×13 k-mesh, bands at 7 k-points): 20 s on 4 vCPUs (Intel Xeon).", "Together these used 14 vCPU-minutes."]}}